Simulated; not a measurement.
{"film": "amorphous In–Ga oxide (In:Ga = 2:1)", "defect": "one H in an oxygen vacancy", "method": "Plane-wave PAW DFT in VASP 6.6.1, with the potentials In_d, Ga_d_GW, Zn, O and H, at 450 eV, in a periodic amorphous cell of about 72 metal atoms, made self-consistent at the one k-point (¼, ¼, ¼). Each run begins with a rough one in PBEsol, which in a charged cell gives a BRMIX warning, as it starts from neutral atoms. Every run is a single point at a structure that r²SCAN relaxed in our DFT code, in a cell that a learned potential had quenched. A defect's structure is a minimum from a search about one site. It needn't be the lowest there, nor its charge the stable one. The cell has one defect for about 100 O, and a uniform background cancels any charge. Its O are matched to the perfect film's by the least movement, which also names any vacant site, and a distance from the defect is from the nearest of that site and its H. r²SCAN and LAK are meta-GGAs, and HSE06 is a screened hybrid. A quadrupole coupling, as NMR sees it, is C_Q = eQV_zz/h, where V_zz is the largest principal value in size of the electric field gradient at the nucleus, with the atoms at rest and no spin. η is that tensor's asymmetry, from 0 to 1, and near 1 the sign of C_Q means little. Q is 2.85783 for ²H, −25.58 for ¹⁷O, 772 for ¹¹⁵In, 107 for ⁷¹Ga and 122 for ⁶⁷Zn, in mb (Pyykkö, Mol. Phys. 116, 1328, 2018), the last good to 8%. The cores are frozen, so their polarisation is left out. The atoms described are any H, any hydroxyl's O, the nearest metal to any H on metal and, where electrons are trapped, the nearby metal or pair of metals whose spheres gain most s electrons in r²SCAN. Beside an H, those must also match the metals that hold the electrons in our DFT code. If that leaves no O or no metal, the most changed one is added, which is that within 4 Å whose 1s level the defect moves most, up or down. In, Ga and Zn count as bonded to O within 2.65, 2.35 and 2.5 Å, and to H within 2.45, 2.2 and 2.25, and H to O within 1.3.", "film's_making": "The film is modelled by 8 cubic, periodic and stoichiometric cells of 180 atoms, with no surface and no hydrogen of their own. A learned potential cooled each from a melt, at 10 K/ps from 1,900 to 700 K, at no pressure. r²SCAN relaxed the cells to zero pressure, though a cube keeps a shear stress of about 1 GPa, and aged them: it put a vacancy (neutral, and +2) or a proton at each O, or a hydride beside each metal atom, relaxed, undid that and relaxed again, and kept any form that was over 0.04 eV lower with no O–O or metal–metal bond. A wider search can still find lower ones. A sputtered or ALD film isn't made so, and its structure may differ.", "known_errors": "Against PySCF's r²SCAN with all electrons in 11 small molecules, the gradients at In, Ga and Zn were on average 10 to 12% too small with the usual potentials, and 2 to 4% with semicore ones, which free the next s and p shells. With either they were about 4% too small at O, and 3% too large at H. In four cells of amorphous InGaZnO₄, semicore potentials raised In's by 10%, Ga's by 9% and Zn's by 4%. No value here is corrected for that. In five defects' cells with the usual potentials, a cutoff of 600 eV or four k-points moved an element's in r²SCAN by under 1% on average. No larger cell was tried, and no second code has repeated a film.", "lab_check": "Against seven measured couplings of Zn, Ga and O in crystalline oxides and hydroxides, r²SCAN's median miss was 20%, which misses our bar of 15%, LAK's 20% and HSE06's 18%. r²SCAN's were 20 to 26% too small at three Ga, 43% at the one Zn, and up to 17% too large at three O. With semicore potentials, which we tried afterwards, its median miss was 18%. We found none at In or H, or in a film.", "series": "Quadrupole couplings: single H atoms in oxygen vacancies in amorphous In–Ga oxide (In:Ga = 2:1)", "cell": {"name": "cell 1, site 134", "atoms_with_no_defect": "In48 Ga24 O108", "side_Å": 13.25, "film's_density_g/cm³": 6.44}, "charge": "−1", "hydrogen_is": "H on metal", "metals_about_the_vacant_site_in_the_perfect_film": "In3Ga", "atoms_within_4_Å_of_the_defect_or_described_below,_by_their_numbers_in_this_cell,_xyz_in_Å": "the vacant site: -2.17 -0.63 1.38; H 179: 0.00 0.00 0.00; In 44: -2.00 -0.92 -0.30; Ga 65: -0.26 0.22 1.90; In 47: 1.68 -0.40 -1.00; In 38: -4.08 0.39 1.26; O 81: 0.08 -1.70 1.77; Ga 51: -3.12 -2.86 2.02; O 132: -0.49 2.09 1.32; O 109: -1.18 0.27 3.52; O 169: -1.92 -3.08 0.61; O 101: -4.51 -1.54 2.11; O 117: -2.07 1.04 -1.39; Ga 55: -1.34 2.40 -0.30; O 85: 0.67 -2.13 -1.66; O 143: 1.52 0.51 2.44; O 92: 2.39 1.60 -0.59; O 174: 0.70 0.38 -2.83; O 138: -3.33 1.99 2.31; O 130: 2.91 -1.34 0.44; O 119: -2.84 -2.84 3.80; O 170: -0.16 2.91 -1.65; Ga 64: -0.15 -3.53 1.50; O 91: -2.12 -1.98 -2.06; In 12: 2.70 1.83 1.43; In 0: 2.19 -1.54 2.45; In 1: -2.78 1.49 4.27; In 41: -0.44 -1.56 -3.39; Ga 58: 1.63 3.08 -1.49; O 165: -5.04 1.06 -0.48; In 43: -1.01 1.69 -3.31", "about_this_form": ["A wider search in r²SCAN has since found a lower form at this site and charge.", "Its H is bonded as at charge +1, and metals nearby trap the two further electrons. Except in Ga-rich films with no In, such forms nearly always lie over their site's form at +1 in HSE06, even with the Fermi level at the conduction edge."], "nuclei": [{"nucleus": "²H of atom 179", "is": "an H on metal", "neighbours_(and_how_many_O_each_metal_has)": "Ga at 1.93 Å (4 O), In at 2.00 Å (5 O), In at 2.23 Å (3 O); nearest O at 2.45 and 2.52 Å", "C_Q_MHz": {"r²SCAN": 0.031, "LAK": 0.032, "HSE06": 0.033}, "η": {"r²SCAN": 0.79, "LAK": 0.81, "HSE06": 0.8}}, {"nucleus": "¹⁷O of atom 101", "is": "the most changed O within 4 Å", "neighbours_(and_how_many_O_each_metal_has)": "Ga at 1.91 Å (4 O), In at 2.15 Å (4 O), In at 2.23 Å (6 O), In at 2.30 Å (5 O)", "from_the_defect_Å": 2.61, "in_the_perfect_film": "Ga at 2.05 Å (5 O), In at 2.08 Å (5 O), In at 2.12 Å (6 O), In at 2.24 Å (5 O)", "moved_from_there_Å": 0.29, "in_the_perfect_film_in_r²SCAN": {"C_Q_MHz": -2.01, "η": 0.66}, "C_Q_MHz": {"r²SCAN": 1.75, "LAK": -1.67, "HSE06": 1.82}, "η": {"r²SCAN": 0.98, "LAK": 0.9, "HSE06": 1.0}}, {"nucleus": "⁷¹Ga of atom 65", "is": "the nearest metal to an H on metal", "neighbours": "O at 1.87, 1.89, 1.95 and 1.98 Å; H at 1.93 Å; nearest metal In at 3.03 Å", "from_the_defect_Å": 1.93, "in_the_perfect_film": "O at 1.83, 1.90, 1.91, 2.04 and 2.09 Å; nearest metal Ga at 3.08 Å", "moved_from_there_Å": 0.26, "in_the_perfect_film_in_r²SCAN": {"C_Q_MHz": -24.9, "η": 0.33}, "C_Q_MHz": {"r²SCAN": 10.3, "LAK": 10.5, "HSE06": 11.0}, "η": {"r²SCAN": 0.38, "LAK": 0.39, "HSE06": 0.34}}, {"nucleus": "¹¹⁵In of atom 44", "is": "a metal with a share of the trapped electrons", "neighbours": "O at 2.05, 2.25 and 2.35 Å; H at 2.23 Å; nearest metal In at 2.91 Å", "from_the_defect_Å": 1.71, "in_the_perfect_film": "O at 2.06, 2.14, 2.17, 2.18, 2.19 and 2.37 Å; nearest metal Ga at 3.05 Å", "moved_from_there_Å": 0.87, "s_electrons_gained_in_r²SCAN": 0.19, "in_the_perfect_film_in_r²SCAN": {"C_Q_MHz": -242, "η": 0.76}, "C_Q_MHz": {"r²SCAN": -435, "LAK": -446, "HSE06": -461}, "η": {"r²SCAN": 0.79, "LAK": 0.74, "HSE06": 0.77}}, {"nucleus": "¹¹⁵In of atom 38", "is": "a metal with a share of the trapped electrons", "neighbours": "O at 2.05, 2.09, 2.15 and 2.23 Å; nearest metal In at 2.91 Å", "from_the_defect_Å": 2.16, "in_the_perfect_film": "O at 1.99, 2.02, 2.08, 2.22 and 2.23 Å; nearest metal Ga at 3.14 Å", "moved_from_there_Å": 0.25, "s_electrons_gained_in_r²SCAN": 0.05, "in_the_perfect_film_in_r²SCAN": {"C_Q_MHz": 210, "η": 0.98}, "C_Q_MHz": {"r²SCAN": 139, "LAK": 137, "HSE06": 147}, "η": {"r²SCAN": 0.87, "LAK": 0.9, "HSE06": 0.87}}], "other_atoms_within_4_Å": {"columns": "the atom (and its neighbours), its distance from the defect in Å, C_Q in MHz in the perfect film in r²SCAN, the same here in r²SCAN, LAK and HSE06, and η here in r²SCAN", "rows": ["In 47 (5 O and 1 H, was 6 O) 2.00 205 259 258 275 0.22", "O 81 (InGa2, was In3Ga) 2.45 -3.09 -5.81 -5.58 -5.96 0.77", "Ga 51 (4 O, was 5 O) 2.51 13.1 -25.0 -25.1 -26.1 0.82", "O 132 (InGa2) 2.52 5.87 6.66 6.32 6.85 0.27", "O 109 (In2Ga) 2.53 5.37 5.65 5.22 5.91 0.49", "O 169 (In2Ga2, was InGa2) 2.58 -3.85 2.34 2.38 2.41 0.97", "O 117 (In3Ga, was In2Ga) 2.71 4.00 1.99 -1.90 2.00 0.93", "Ga 55 (4 O) 2.77 19.2 -14.7 -14.7 -15.3 0.91", "O 85 (In2Ga, was In3Ga) 2.78 -3.46 4.47 4.12 4.72 0.57", "O 143 (In2Ga) 2.92 3.86 3.51 3.21 3.71 0.79", "O 92 (In3Ga, was In2Ga) 2.93 4.55 3.97 3.74 4.14 0.11", "O 174 (In3Ga) 2.94 2.81 2.88 2.75 2.93 0.20", "O 138 (In3) 3.01 3.32 3.55 3.29 3.68 0.32", "O 130 (In3) 3.23 4.34 5.00 4.60 5.33 0.38", "O 119 (In2Ga) 3.35 5.23 4.61 4.30 4.80 0.29", "O 170 (InGa2, was In2Ga2) 3.35 3.40 5.00 4.75 5.13 0.41", "Ga 64 (5 O, was 4 O) 3.54 19.8 -17.4 -17.6 -18.2 0.82", "O 91 (In3) 3.55 -2.99 3.29 2.99 3.49 0.90", "In 12 (4 O) 3.56 105 93 92 98 0.87", "In 0 (6 O) 3.63 -263 -77 -75 81 0.98", "In 1 (6 O) 3.64 -93 -79 -79 -85 0.73", "In 41 (6 O) 3.76 92 64 63 67 0.71", "Ga 58 (4 O) 3.78 18.3 17.5 17.4 18.1 0.55", "O 165 (In4, was In3) 3.80 5.08 3.22 3.07 3.29 0.75", "In 43 (6 O) 3.85 -62 120 117 124 0.29"]}, "run_times": ["r²SCAN ground state, with core levels and field gradients, in VASP, 2 runs (180 atoms): 796 to 1,201 s each on 16 vCPUs (AMD EPYC).", "LAK ground state, with core levels and field gradients, in VASP (180 atoms): 940 s on 16 vCPUs (Intel Xeon).", "HSE06 ground state, with core levels and field gradients, in VASP (180 atoms): 3,115 s on 16 vCPUs (AMD EPYC)."]}